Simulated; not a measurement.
{"formula": "Ca4LaPd5", "space_group": "P4/mmm", "property": "relaxed structure and formation energy", "method": {"name": "r²SCAN", "program": "dft", "known_error": "On alloys and other crystals with few anions or none in our tests, it missed measured formation enthalpies by 0.05 eV per atom and volumes by 1.5% on average. Its competing phases and elements may have used any of our builds. Put on one zero, their energies agreed within 0.13 meV per atom in nine of ten, but about one magnetic run in fifty ended in another state."}, "notes": ["A learned potential took the relaxation's first steps, and DFT finished it. No distortion of lower symmetry was looked for, except any that an order of spins or orbitals brings, so the crystal may be unstable against one.", "The hull is built from a list of measured and predicted phases of these elements, in the same method. Most of those were relaxed by a learned potential and then loosely by DFT, which in a few left the potential's cell as it was.", "In our tests the cohesive energies of 22 transition metals missed by 0.4 eV per atom on average, and a compound carries its elements' errors in proportion.", "The states at the Fermi level are averaged over about 0.1 eV.", "A label such as Ca1 counts that element's sites, in the structure's order.", "The formation energy is relative to fcc Ca, double hcp La and fcc Pd (ferromagnetic in r²SCAN, unlike the real metal; the moments lower that metal by about 10 meV per Pd atom).", "Our list of phases has no other structure of this formula, so none was compared."], "structure": {"cell": {"a": 3.548, "c": 17.659}, "sites": [["Ca", "2g", 0, 0, 0.207], ["Ca", "2g", 0, 0, 0.4024], ["La", "1a", 0, 0, 0], ["Pd", "1d", 0.5, 0.5, 0.5], ["Pd", "2h", 0.5, 0.5, 0.1032], ["Pd", "2h", 0.5, 0.5, 0.3042]], "relaxed_in": "r²SCAN", "before_relaxation": {"source": "a calculated one from the Alexandria database", "space_group": "P4/mmm", "cell": {"a": 3.58, "c": 17.696}, "sites": [["Ca", "2g", 0, 0, 0.2068], ["Ca", "2g", 0, 0, 0.402], ["La", "1a", 0, 0, 0], ["Pd", "1d", 0.5, 0.5, 0.5], ["Pd", "2h", 0.5, 0.5, 0.1023], ["Pd", "2h", 0.5, 0.5, 0.3034]]}}, "values": {"formation_energy_eV_per_atom": -0.692, "energy_above_hull_meV_per_atom": 25, "cohesive_energy_eV_per_atom": 3.97, "band_gap_eV": 0.0, "states_at_fermi_level_per_eV_per_atom": 0.32, "unenhanced_sommerfeld_coefficient_mJ_per_K2_per_mol_of_atoms": 0.76, "density_g_per_cm3": 6.21, "volume_Å3_per_atom": 22.23, "magnetic_order": "none", "dimensions_of_bonding": 3, "is_polar": false, "nearest_neighbours_Å": {"Ca–Pd": 3.04, "La–Pd": 3.1}, "neighbours": {"Ca1": "8 Pd (4 at 3.04 and 4 at 3.11 Å), 5 Ca (1 at 3.45 and 4 at 3.55 Å) and 1 La at 3.66 Å", "Ca2": "8 Pd (4 at 3.04 and 4 at 3.05 Å) and 6 Ca (2 at 3.45 and 4 at 3.55 Å)", "La": "8 Pd at 3.10 Å, 4 La at 3.55 Å and 2 Ca at 3.66 Å", "Pd1": "8 Ca at 3.04 Å and 6 Pd (2 at 3.46 and 4 at 3.55 Å)", "Pd2": "4 La at 3.10 Å, 4 Ca at 3.11 Å and 6 Pd (5 at 3.55 and 1 at 3.64 Å)", "Pd3": "8 Ca (4 at 3.04 and 4 at 3.05 Å) and 6 Pd (1 at 3.46 and 5 at 3.55 Å)"}, "lowest_mixture_of_other_formulas": [{"formula": "CaPd", "space_group": "Cmcm", "share_of_atoms": 0.6, "formation_energy_eV_per_atom": -0.67, "structure_is_by_analogy": true}, {"formula": "CaLaPd2", "space_group": "Amm2", "share_of_atoms": 0.4, "formation_energy_eV_per_atom": -0.787, "structure_is_from": "Alexandria"}], "energy_above_that_mixture_meV_per_atom": 25}, "notes_on_the_results": {"notes": ["The relaxed crystal is itself among the listed phases, one from Alexandria.", "No lower state came from starting with parallel spins."]}, "run_times": {"relaxation_and_ground_state": ["The learned potential PET-MAD, first guess at the structure, which DFT may not use (10 atoms): 11 s on 4 vCPUs (Intel Xeon).", "r²SCAN single point, 5 runs (10 atoms): from 11 s (144 k-points, light settings) to 22 s (392 k-points) on 4 vCPUs (AMD EPYC), summing to 79 s.", "r²SCAN relaxation (10 atoms, 256 k-points, 4 steps): 11 s on 16 vCPUs (AMD EPYC).", "r²SCAN single point with band energies (10 atoms, 256 k-points, bands at 130 k-points): 16 s on 16 vCPUs (AMD EPYC).", "Together these used 13 vCPU-minutes."]}}